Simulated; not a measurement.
{"formula": "C10H11BrN3O3Re", "space_group": "P-1", "property": "orbital make-up of the electronic states", "method": {"name": "r²SCAN+rVV10, with Löwdin's projections of the states", "program": "our DFT code", "known_error": "In our tests on 61 crystals, our DFT code and VASP agreed within 0.05 eV on a centre and 1 point on a share nine times in ten, but another choice of orbitals often changes a share by 10 to 60% of itself, and typically moves a centre by 0.1 eV, or by 0.3 for an early metal's d and 0.7 for a metal's p."}, "notes": ["Our DFT code projects the states on free atoms' orbitals, made orthogonal by Löwdin's method, and our own script averages over energy, so counts and shares are approximate.", "A shell's centre is the mean energy of the middle 80% of its filled states, over all its element's atoms, and its marks are the means around their 10% and 90% points. Its count includes its share of the bonds, so a formally empty shell has one too.", "What a shell has below the lowest energy that is counted, as in the 2s bands of N, O and F, is left out, so its count can be short.", "Energies are from the valence-band top, and states are counted down to −12 eV. A shell may have gaps between its marks, so its centre is a mean and needn't be a level. Weight in a distant band can pull a mark far out, and the centre too.", "The shares of the highest filled and the lowest empty state are means over any states that are degenerate with them. Those within 0.3 eV can differ, since a flatter band nearby can outweigh that state.", "The rest of the states lies in shells that aren't named, such as most elements' outer s, or in no orbital, as between the atoms. Most metals' empty p shells aren't projected on, so their neighbours' counts and shares take in part of that weight.", "These states are calculated without spin–orbit coupling, which would split Br 4p and Re 5d.", "The remaining notes are on the crystal's structure and ground state.", "In a crystal of molecules, the gap in r²SCAN+rVV10 was typically 35 to 45% narrower than by G₀W₀ in our tests."], "caution": "The crystal's structure or ground state is in some doubt; see the notes after the results.", "structure": {"cell": {"a": 7.287, "b": 8.54, "c": 11.854, "alpha": 100.62, "beta": 106.6, "gamma": 107.41}, "sites": [["Re", "2i", 0.0595, 0.0495, 0.2347], ["C", "2i", 0.0665, 0.1714, 0.8837], ["C", "2i", 0.2195, 0.9555, 0.34], ["C", "2i", 0.2315, 0.4902, 0.6919], ["C", "2i", 0.2323, 0.4579, 0.5648], ["C", "2i", 0.2233, 0.7912, 0.9406], ["C", "2i", 0.2716, 0.1126, 0.1709], ["C", "2i", 0.2406, 0.4628, 0.3791], ["C", "2i", 0.2617, 0.5159, 0.2695], ["C", "2i", 0.2776, 0.5677, 0.4955], ["C", "2i", 0.3432, 0.7251, 0.0237], ["O", "2i", 0.1421, 0.3092, 0.9517], ["O", "2i", 0.3121, 0.8925, 0.3994], ["O", "2i", 0.4019, 0.1461, 0.1311], ["N", "2i", 0.1247, 0.8448, 0.8761], ["N", "2i", 0.175, 0.2985, 0.4915], ["N", "2i", 0.1755, 0.297, 0.3773], ["H", "2i", 0.1287, 0.1866, 0.5124], ["H", "2i", 0.0988, 0.392, 0.6955], ["H", "2i", 0.127, 0.5423, 0.2214], ["H", "2i", 0.2237, 0.6159, 0.721], ["H", "2i", 0.2438, 0.642, 0.0596], ["H", "2i", 0.2742, 0.416, 0.2038], ["H", "2i", 0.3703, 0.4874, 0.757], ["H", "2i", 0.3271, 0.7055, 0.5249], ["H", "2i", 0.3967, 0.6338, 0.2975], ["H", "2i", 0.4118, 0.6515, 0.9756], ["H", "2i", 0.4668, 0.8313, 0.1005], ["Br", "2i", 0.2385, 0.0345, 0.6754]], "relaxed_in": "r²SCAN+rVV10", "starting_structure": "a measured one from the Crystallography Open Database"}, "values": {"filled_shells": {"Re 5d": {"electrons_per_atom": 5.8, "centre_eV": -2.42, "lower_mark_eV": -7.6, "upper_mark_eV": -0.1}, "C 2p": {"electrons_per_atom": 2.6, "centre_eV": -5.25, "lower_mark_eV": -7.9, "upper_mark_eV": -1.7}, "O 2p": {"electrons_per_atom": 4.5, "centre_eV": -5.87, "lower_mark_eV": -8.6, "upper_mark_eV": -2.4}, "N 2p": {"electrons_per_atom": 3.4, "centre_eV": -5.31, "lower_mark_eV": -9.5, "upper_mark_eV": -1.4}, "H 1s": {"electrons_per_atom": 0.6, "centre_eV": -5.48, "lower_mark_eV": -8.7, "upper_mark_eV": -3.4}, "Br 4p": {"electrons_per_atom": 5.5, "centre_eV": -1.38, "lower_mark_eV": -2.3, "upper_mark_eV": -0.2}}, "shares_within_0.3_eV_of_the_valence_band_top_percent": {"Re 5d": 35, "Br 4p": 24, "C 2p": 19, "O 2p": 14, "N 2p": 6, "H 1s": 1, "the rest": 1}, "shares_within_0.3_eV_of_the_conduction_band_bottom_percent": {"C 2p": 52, "O 2p": 17, "Re 5d": 7, "N 2p": 7, "Br 4p": 5, "H 1s": 3, "the rest": 9}, "shares_of_the_highest_filled_state_percent": {"Re 5d": 30, "C 2p": 25, "Br 4p": 16, "O 2p": 13, "N 2p": 12, "H 1s": 2, "the rest": 1}, "shares_of_the_lowest_empty_state_percent": {"C 2p": 51, "O 2p": 16, "Re 5d": 8, "N 2p": 7, "Br 4p": 6, "H 1s": 3, "the rest": 9}}, "ground_state": {"method": "r²SCAN+rVV10", "program": "our DFT code", "energy_above_hull_meV_per_atom": 209, "magnetic_order": "none"}, "notes_on_the_results": {"notes": ["The remaining notes are on the crystal's structure and ground state.", "Its volume ends 9% smaller and its cell's a ends 7% shorter than in the measured structure from which it began. The calculation leaves out thermal and zero-point expansion."]}, "run_times": {"this_property": ["Our DFT code, r²SCAN+rVV10 single point with density of states (58 atoms, 48 k-points, 315-point k-mesh for the density of states): 90 s on 16 vCPUs (AMD EPYC)."]}}